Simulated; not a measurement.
{"formula": "MnMoN2", "space_group": "P6_3/mmc", "property": "magnetic ordering temperature, exchange couplings and magnons", "method": {"name": "r²SCAN linear response, with a classical Monte Carlo", "program": "The DFT code and UppASD 6.0.2"}, "notes": ["These values belong to the calculated collinear order, which may well not be the real one, and another order would have others.", "The spins are turned slightly, with all the electrons free to relax, and the energy is mapped on E = −Σ J e·e over pairs of unit vectors, so a positive J favours parallel spins.", "The model leaves out anisotropy, which can hold a collinear order against a small gain.", "The Curie–Weiss temperature is much rougher than an ordering temperature, and can have the wrong sign where couplings compete.", "A coupling's neighbours are the number of such pairs that an atom of its first site has, on average.", "With the same couplings, quantum spins S would have mean-field and Curie–Weiss temperatures (S + 1)/S times as large as these classical ones.", "The remaining notes are on the crystal's structure and ground state.", "r²SCAN can choose the wrong magnetic order, or give one to a crystal that really has none."], "caution": "Some of these results are doubtful; see the notes after them.", "structure": {"cell": {"a": 2.926, "c": 10.763}, "sites": [["Mn", "2a", 0, 0, 0], ["Mo", "2c", "1/3", "2/3", 0.25], ["N", "4f", "1/3", "2/3", 0.6303]], "relaxed_in": "r²SCAN", "starting_structure": "a calculated one from the Materials Cloud three-dimensional crystals database, as copied in the data set Massive Atomic Diversity"}, "values": {"neel_temperature_K": null, "mean_field_temperature_K": null, "curie_weiss_temperature_K": -886, "model_keeps_the_order": false, "magnon_bandwidth_meV": null, "mean_spins_with_what_they_induce_μB": {"Mn": 4.85}, "chief_couplings": [{"pair": "Mn–Mn", "distance_Å": 2.93, "neighbours": 2, "spins": "opposed", "J_meV": -46.3}, {"pair": "Mn–Mn", "distance_Å": 2.93, "neighbours": 4, "spins": "half opposed", "J_meV": -27.9}, {"pair": "Mn–Mn", "distance_Å": 5.07, "neighbours": 4, "spins": "parallel", "J_meV": -2.1}, {"pair": "Mn–Mn", "distance_Å": 5.07, "neighbours": 2, "spins": "opposed", "J_meV": -1.3}, {"pair": "Mn–Mn", "distance_Å": 5.85, "neighbours": 6, "spins": "67% opposed", "J_meV": -0.9}, {"pair": "Mn–Mn", "distance_Å": 7.95, "neighbours": 12, "spins": "67% opposed", "J_meV": {"from": -0.42, "to": -0.25}}]}, "ground_state": {"method": "r²SCAN", "program": "dft", "energy_above_hull_meV_per_atom": 0, "magnetic_order": "antiferromagnetic"}, "notes_on_the_results": {"notes": ["In this calculation it is an insulator.", "All of one atom's couplings add up to: Mn +106 meV. In such a sum each counts as positive where it favours this order. The model fades them out between 7 and 14 Å, and each sum is of the faded ones, though the chief couplings are given whole. Pairs that the crystal's symmetry relates have different couplings in this order, which no Heisenberg model on a rigid lattice would give. One cause may be that the order strains the cell, so that the pairs' lengths differ from those listed by up to 0.11 Å. The couplings are therefore averaged, and then add up to: Mn +69.8 meV. In the model, parallel spins lie 149 meV per spin above this order, with the structure held.", "Cooled in UppASD, the model ends in a spiral or canted state, 14 meV per spin below this order. That gain is 28.4% of the cooled state's energy. In that state the Mn–Mn pairs at 2.93 Å that are parallel in this order have a mean cosine of −0.50, and the Mn–Mn pairs at 2.93 Å that are opposed in this order have a mean cosine of −0.50. That is for the averaged couplings. With those that were calculated, a small turn lowers this order's energy.", "In a classical Monte Carlo (UppASD) the cooled state orders at 140 K, against 377 K in mean field. Since that state isn't the collinear order that was calculated, neither of its temperatures is given as a value. Couplings from small turns may not hold so far from the calculated order, so they suggest only that turning some spins would lower it.", "The response is on a k-mesh of 108 points, with a smearing of 0.05 eV.", "For Cr, Mn, Fe and Ni, r²SCAN's couplings are usually too strong (judging by Alaei et al., arXiv:2504.15764). Classical spins order too low, which partly hides that in the temperature.", "The remaining notes are on the crystal's structure and ground state.", "A non-collinear magnetic order, of which none was calculated, is likely to be lower.", "In its magnetic order, a distortion shifts atoms by up to 0.06 Å, which is averaged out in the structure that is given.", "Without a U, the gap in r²SCAN of a compound with moments on an open d shell can be several times too narrow."]}, "run_times": {"this_property": ["r²SCAN single point (32 atoms, 48 k-points, spin-polarised, light settings): 8 s on 16 vCPUs (AMD EPYC).", "r²SCAN single point with exchange couplings (32 atoms, 108 k-points, spin-polarised): 19 min on 16 vCPUs (Intel Xeon).", "UppASD, classical Heisenberg Monte Carlo temperature scan with the model's ground state (8 spins and 1,216 couplings per cell, supercells of some thousands of spins): 5.7 min on 2 vCPUs (AMD EPYC).", "Together these used 5.2 vCPU-hours."]}}